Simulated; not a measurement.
{"material": "amorphous SiO₂/largely crystalline HfO₂ with an oxide layer of 75% Po and 25% Dy", "family": "dipole layers between amorphous silica and largely crystalline hafnia", "design": {"dopant": "Dy", "codopant": "Po", "share": 75}, "added_cations_1e14_per_cm2": {"Dy": 1.81, "Po": 5.44}, "method": "Learned potentials made this structure. NEP89 quenched the two films, and PET-MAD relaxed them, and then, with every mass set to 25 u, melted the middle of the stack at 5000 K, held it at 3200 K for 4.5 ps, cooled it to 1400 K in 9 ps and then to 100 K, and relaxed it. r²SCAN in our DFT code at 500 eV (PAW, Γ point, dipole correction) then relaxed it for up to 12 steps, towards 0.12 eV/Å. Atoms tagged 0 stayed where the potentials put them, and those tagged 2 moved as one body. The undoped stacks' and crystalline oxides' values were calculated beforehand in our DFT code, with the same PAW files. A threshold shift is the vacuum step of a blank, which is the same stack with a layer of HfO₂, less this stack's. The learned potential is poor for open 4f shells, so it melted Y in place of Dy, and only the DFT relaxation tells the two apart. There Dy is trivalent, with its 4f electrons held in the core, so their levels are left out of the gap.", "check_against_measurements": "This method missed its check: for six elements, differences between mean shifts were 0.32 V off, where 0.25 was allowed and predicting no change gives 0.44. That supports a large change's direction, and not its size. The other quantities are unchecked. Measured with Dy alone, in other stacks: about −0.25 V from a 1 nm cap, of which an unknown share reached the interface (Van Elshocht et al., Journal of Vacuum Science and Technology B 27, 209, 2009). No measured shift was compared for Po.", "limits": "There is no silicon channel, gate metal or fixed charge, and the layer was put at the interface by hand. The potentials have no explicit long-range electrostatics. PET-MAD's energies favour large dipoles more than r²SCAN's do, so it probably exaggerates differences between layers. The slab's free faces can set its gap. The melt's height is fixed by an assumed volume for each oxide, which the added thickness mostly repeats.", "note": "This is one small glass. Its step scatters from glass to glass by 0.6 to 1.2 V, depending on the layer, so only the mean of many is a prediction. A state's shares are as our DFT code divides it among the atoms, and another division would give other shares.", "caution": "Some of these results are doubtful; see the notes after them.", "zero_of_the_shifts": "The blank only adds HfO₂ to HfO₂, which should shift nothing, yet its vacuum step lies 0.26 ± 0.05 V from that of the stack with no layer, for an unknown cause. So the zero of these shifts is unsure by about that much, and those from the blank were mostly more negative than the measured ones.", "threshold_shift_of_all_cells_V": {"mean": -0.756, "standard_error": 0.068, "cells": 127, "mean_from_the_stack_with_no_layer": -0.495}, "r2SCAN": {"vacuum_step_hafnia_less_silica_eV": -0.735, "slab_gap_eV": 3.136, "highest_filled_state_shares": {"Si": 0.0, "O": 0.95, "Hf": 0.05, "Po": 0.0, "Dy": 0.0}, "lowest_empty_state_shares": {"Si": 0.02, "O": 0.46, "Hf": 0.01, "Po": 0.5, "Dy": 0.0}, "threshold_shift_V": -1.049, "largest_force_left_eV_per_angstrom": 0.151, "dopants": {"Dy": {"effective_coordination_number": 5.63, "oxygen_bond_angstrom": 2.264, "share_of_its_oxygens_on_Si": 0.17, "share_of_its_oxygens_on_Hf": 0.67}, "Po": {"effective_coordination_number": 3.29, "oxygen_bond_angstrom": 2.038, "share_of_its_oxygens_on_Si": 0.42, "share_of_its_oxygens_on_Hf": 0.32}}, "Si_O_Si_bridges": 43, "oxygens_on_one_Si": 10, "O_O_bonds": 0}, "structure_from_the_learned_potentials": {"cell_angstrom": [10.5, 10.5, 30.0], "elements": "Si Si Si O O Si O Si O O O O O Si O Si O Si O O O Si O O Si O O O O O Si Si Si O Si Si O Si O O O O Si O Si O O O O O Si Si O O O Si Si O O O Si O O Si O O O O O O O O O O Hf O Hf Hf Hf O O Hf O O O O O O Hf Hf O Hf Hf O O Hf Hf O O Hf Hf Hf O O O Hf O Hf O Hf Hf O O O O O Hf O O Hf O O O O O O O O O O Hf O O O O O Hf O O Hf O O O Hf O Po Dy O Po Po O O O O O Po O O O Po O Po O Dy O O O", "tags": "01111111100001010101110111110010001100111110011111000000000100001001011121112222112112211221212212122121211122121112112211112121121122212122222111111111111111111111111", "positions_angstrom": [[6.223, 4.49, 6.793], [6.442, 4.247, 9.931], [8.672, 2.33, 10.785], [5.353, 2.235, 12.604], [10.369, 5.422, 12.386], [0.784, 5.945, 11.15], [0.74, 5.16, 9.718], [10.427, 0.675, 12.578], [2.331, 8.009, 14.864], [4.187, 0.811, 6.142], [7.568, 8.087, 6.244], [6.368, 3.982, 8.321], [7.666, 4.291, 6.045], [3.455, 7.286, 11.489], [9.73, 7.758, 7.725], [4.615, 0.827, 12.283], [4.166, 2.169, 8.337], [7.065, 5.403, 15.674], [9.373, 4.705, 7.98], [9.03, 1.402, 12.083], [3.193, 0.894, 13.11], [2.331, 2.298, 13.132], [4.89, 8.663, 6.598], [9.872, 7.422, 14.78], [6.743, 9.343, 12.224], [6.888, 5.784, 10.128], [6.617, 7.974, 11.362], [7.068, 10.424, 11.054], [3.679, 10.112, 8.436], [10.27, 10.38, 7.453], [7.485, 0.133, 9.508], [9.988, 9.17, 8.467], [6.169, 7.696, 7.053], [6.127, 0.39, 8.618], [6.073, 7.172, 10.084], [4.642, 3.651, 12.189], [9.416, 6.224, 5.696], [9.2, 7.764, 6.19], [9.928, 3.209, 10.346], [0.25, 7.525, 11.028], [4.295, 7.36, 12.866], [0.401, 10.159, 11.392], [1.111, 8.888, 10.702], [8.571, 9.499, 9.144], [10.389, 3.931, 8.992], [4.468, 7.031, 10.242], [8.346, 1.48, 9.448], [7.415, 3.351, 10.875], [2.634, 8.674, 11.197], [0.084, 10.376, 13.986], [9.216, 4.729, 6.349], [3.746, 9.859, 6.816], [6.428, 7.874, 8.677], [5.076, 3.48, 6.188], [2.205, 9.547, 6.275], [0.645, 10.102, 6.12], [0.906, 2.618, 6.45], [0.977, 9.071, 9.087], [0.717, 1.18, 5.648], [5.007, 4.072, 10.672], [3.995, 2.358, 6.716], [5.842, 6.102, 6.755], [2.51, 2.918, 6.324], [4.596, 0.791, 9.099], [4.349, 0.8, 10.681], [0.59, 2.769, 8.07], [10.373, 3.712, 5.773], [2.361, 6.087, 11.564], [10.183, 8.895, 5.424], [5.367, 10.01, 12.835], [3.036, 3.358, 12.155], [4.973, 4.727, 13.342], [9.718, 4.626, 22.753], [1.44, 3.374, 17.073], [7.912, 4.959, 19.217], [9.424, 2.924, 15.901], [0.969, 0.491, 23.046], [6.218, 8.399, 24.143], [2.714, 3.152, 24.146], [6.218, 9.873, 22.754], [4.554, 3.347, 20.748], [9.746, 2.224, 20.35], [6.217, 1.9, 22.561], [0.998, 0.788, 20.868], [9.721, 0.826, 18.914], [4.466, 1.856, 24.518], [0.967, 1.861, 24.518], [4.524, 0.758, 20.671], [6.329, 2.195, 20.379], [9.717, 3.154, 24.146], [2.719, 9.876, 22.76], [9.704, 7.48, 20.54], [6.214, 3.151, 24.145], [7.986, 3.359, 20.673], [0.968, 7.109, 24.519], [9.72, 8.404, 24.147], [4.242, 9.849, 19.064], [2.718, 1.903, 22.56], [3.884, 4.732, 16.421], [4.467, 0.489, 23.045], [4.465, 5.737, 23.039], [7.975, 10.011, 19.198], [6.22, 7.149, 22.556], [6.133, 6.178, 19.049], [7.963, 1.856, 24.517], [0.922, 9.971, 19.154], [2.704, 5.754, 19.002], [2.811, 2.081, 20.355], [7.968, 7.106, 24.512], [0.967, 5.742, 23.043], [6.143, 7.56, 20.505], [0.963, 4.303, 24.572], [7.974, 6.045, 20.925], [1.103, 3.266, 20.17], [3.481, 3.145, 18.633], [4.466, 4.297, 24.567], [0.778, 4.876, 18.893], [0.883, 5.985, 20.829], [9.723, 1.905, 22.562], [2.718, 8.401, 24.145], [6.139, 9.081, 19.126], [2.23, 2.888, 14.637], [5.846, 6.555, 15.352], [7.97, 0.784, 20.915], [7.966, 4.298, 24.568], [9.498, 3.672, 18.749], [9.72, 9.876, 22.759], [2.597, 0.718, 18.821], [9.69, 8.784, 18.901], [6.216, 4.623, 22.753], [2.63, 7.296, 20.414], [2.596, 8.659, 18.833], [4.469, 7.104, 24.512], [2.716, 7.153, 22.559], [9.728, 7.155, 22.56], [4.307, 8.495, 20.664], [7.966, 5.738, 23.041], [4.42, 6.021, 20.946], [2.714, 4.625, 22.757], [7.967, 0.487, 23.046], [4.47, 9.546, 24.57], [7.966, 9.548, 24.571], [0.97, 9.551, 24.576], [4.566, 4.803, 19.311], [7.934, 5.908, 16.959], [0.328, 4.213, 15.47], [9.56, 7.559, 16.955], [0.868, 1.998, 12.606], [8.894, 6.897, 13.174], [6.28, 9.571, 15.831], [0.638, 9.403, 16.927], [8.017, 5.417, 14.308], [0.951, 8.573, 20.698], [4.638, 9.942, 17.042], [0.414, 5.665, 16.942], [3.388, 2.826, 16.6], [6.778, 1.138, 18.68], [9.646, 6.227, 18.96], [7.712, 8.992, 13.446], [4.02, 6.127, 14.538], [6.323, 3.668, 18.767], [1.746, 9.825, 15.301], [7.966, 8.574, 20.727], [7.565, 2.395, 16.932], [6.648, 0.986, 15.61], [7.879, 9.27, 17.092], [6.536, 3.926, 15.902]]}, "structure_after_r2SCAN": {"cell_angstrom": [10.5, 10.5, 30.0], "elements": "Si Si Si O O Si O Si O O O O O Si O Si O Si O O O Si O O Si O O O O O Si Si Si O Si Si O Si O O O O Si O Si O O O O O Si Si O O O Si Si O O O Si O O Si O O O O O O O O O O Hf O Hf Hf Hf O O Hf O O O O O O Hf Hf O Hf Hf O O Hf Hf O O Hf Hf Hf O O O Hf O Hf O Hf Hf O O O O O Hf O O Hf O O O O O O O O O O Hf O O O O O Hf O O Hf O O O Hf O Po Dy O Po Po O O O O O Po O O O Po O Po O Dy O O O", "tags": "01111111100001010101110111110010001100111110011111000000000100001001011121112222112112211221212212122121211122121112112211112121121122212122222111111111111111111111111", "positions_angstrom": [[6.223, 4.49, 6.793], [6.369, 4.264, 9.918], [8.601, 2.366, 10.757], [5.28, 2.359, 12.555], [10.329, 5.359, 12.334], [0.789, 5.859, 11.136], [0.837, 5.079, 9.702], [10.332, 0.633, 12.446], [2.228, 8.146, 14.707], [4.187, 0.811, 6.142], [7.568, 8.087, 6.244], [6.368, 3.982, 8.321], [7.666, 4.291, 6.045], [3.396, 7.359, 11.454], [9.73, 7.758, 7.725], [4.613, 0.916, 12.275], [4.166, 2.169, 8.337], [6.744, 5.579, 15.378], [9.373, 4.705, 7.98], [8.964, 1.463, 12.07], [3.194, 0.935, 13.091], [2.193, 2.243, 12.897], [4.89, 8.663, 6.598], [9.793, 7.307, 14.514], [6.728, 9.401, 12.161], [6.804, 5.8, 10.171], [6.529, 8.04, 11.313], [7.081, 10.481, 11.018], [3.679, 10.112, 8.436], [10.27, 10.38, 7.453], [7.501, 0.156, 9.47], [9.988, 9.17, 8.467], [6.169, 7.696, 7.053], [6.127, 0.39, 8.618], [5.996, 7.191, 10.064], [4.5, 3.728, 12.094], [9.416, 6.224, 5.696], [9.2, 7.764, 6.19], [9.819, 3.298, 10.339], [0.212, 7.399, 10.903], [4.247, 7.515, 12.799], [0.056, 9.907, 11.399], [0.997, 8.811, 10.686], [8.571, 9.499, 9.144], [10.389, 3.931, 8.992], [4.384, 7.094, 10.185], [8.364, 1.502, 9.408], [7.305, 3.325, 10.847], [2.515, 8.713, 11.202], [0.079, 10.554, 13.934], [9.216, 4.729, 6.349], [3.746, 9.859, 6.816], [6.428, 7.874, 8.677], [5.076, 3.48, 6.188], [2.205, 9.547, 6.275], [0.645, 10.102, 6.12], [0.906, 2.618, 6.45], [0.977, 9.071, 9.087], [0.717, 1.18, 5.648], [4.903, 4.105, 10.576], [3.995, 2.358, 6.716], [5.842, 6.102, 6.755], [2.51, 2.918, 6.324], [4.596, 0.791, 9.099], [4.355, 0.806, 10.676], [0.59, 2.769, 8.07], [10.373, 3.712, 5.773], [2.344, 6.117, 11.61], [10.183, 8.895, 5.424], [5.411, 10.121, 12.829], [2.926, 3.339, 11.988], [4.706, 4.868, 13.192], [9.422, 4.803, 22.38], [1.071, 3.425, 16.784], [7.62, 5.122, 18.854], [9.056, 3.286, 15.469], [0.673, 0.668, 22.674], [5.922, 8.577, 23.77], [2.418, 3.33, 23.773], [5.922, 10.05, 22.381], [4.273, 3.528, 20.406], [9.441, 2.382, 19.986], [5.922, 2.078, 22.188], [0.705, 0.957, 20.495], [9.424, 0.991, 18.543], [4.17, 2.033, 24.146], [0.672, 2.038, 24.146], [4.225, 0.934, 20.305], [6.031, 2.369, 20.017], [9.422, 3.332, 23.773], [2.423, 10.053, 22.387], [9.404, 7.654, 20.184], [5.919, 3.329, 23.772], [7.684, 3.537, 20.302], [0.672, 7.286, 24.146], [9.425, 8.581, 23.775], [3.966, 10.025, 18.744], [2.422, 2.081, 22.187], [3.482, 4.722, 16.032], [4.172, 0.666, 22.672], [4.17, 5.915, 22.666], [7.682, 10.171, 18.845], [5.925, 7.327, 22.184], [5.837, 6.331, 18.667], [7.668, 2.034, 24.144], [0.633, 10.125, 18.822], [2.426, 5.904, 18.64], [2.508, 2.245, 20.014], [7.673, 7.284, 24.139], [0.671, 5.92, 22.67], [5.85, 7.713, 20.134], [0.668, 4.48, 24.199], [7.669, 6.229, 20.545], [0.811, 3.426, 19.831], [3.197, 3.282, 18.306], [4.17, 4.475, 24.194], [0.488, 5.039, 18.584], [0.591, 6.156, 20.452], [9.428, 2.083, 22.189], [2.423, 8.579, 23.773], [5.838, 9.208, 18.712], [1.817, 2.812, 14.356], [5.477, 6.704, 15.284], [7.682, 0.966, 20.536], [7.67, 4.476, 24.195], [9.211, 3.829, 18.395], [9.424, 10.053, 22.386], [2.296, 0.892, 18.435], [9.404, 8.952, 18.567], [5.921, 4.8, 22.381], [2.358, 7.462, 20.052], [2.338, 8.824, 18.484], [4.173, 7.282, 24.139], [2.421, 7.33, 22.186], [9.433, 7.332, 22.187], [4.029, 8.678, 20.322], [7.671, 5.915, 22.668], [4.14, 6.206, 20.564], [2.419, 4.803, 22.384], [7.672, 0.665, 22.673], [4.174, 9.723, 24.198], [7.67, 9.725, 24.198], [0.674, 9.729, 24.203], [4.282, 4.956, 18.955], [7.697, 6.04, 16.616], [0.104, 4.402, 15.171], [9.309, 7.682, 16.655], [0.933, 1.752, 12.066], [8.77, 6.962, 12.913], [5.985, 9.726, 15.598], [0.412, 9.503, 16.653], [7.542, 5.721, 13.926], [0.673, 8.731, 20.343], [4.275, 10.154, 16.672], [0.209, 5.825, 16.643], [2.979, 2.844, 16.346], [6.456, 1.283, 18.314], [9.348, 6.393, 18.609], [7.74, 8.976, 13.323], [3.731, 6.241, 14.389], [6.032, 3.818, 18.39], [1.699, 9.941, 15.216], [7.657, 8.753, 20.361], [7.291, 2.595, 16.592], [6.387, 1.11, 15.321], [7.628, 9.416, 16.765], [6.219, 4.097, 15.573]]}, "notes_on_the_results": {"known_limit": "Where our DFT code holds a lanthanide's 4f shell in the core, it uses pslibrary's PAW files with an added f projector. That projector was set by agreement with VASP, so a repeat in VASP isn't wholly independent. "}, "run_times": ["melt and quench of 2 cells with the learned potential PET-MAD, 64 runs (167 atoms): 2,096 to 4,806 s each on 4 vCPUs (AMD EPYC, Intel Xeon).", "r²SCAN relaxation in our DFT code, 128 runs (167 atoms): 538 to 2,374 s each on 16 vCPUs (AMD EPYC, Intel Xeon).", "HSE06 single point in our DFT code, 4 runs (167 atoms): 766 to 1,958 s each on 16 vCPUs (AMD EPYC, Intel Xeon)."]}